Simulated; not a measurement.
{"formula": "CaMn3V4O12", "space_group": "C2/m", "property": "core-level binding energy in X-ray photoemission", "of": {"line": "Ca 2p3/2"}, "method": {"name": "r²SCAN+U (U = 1.7 eV on Mn and 1 eV on V) without the valence electrons' spin–orbit coupling, with a core electron lifted to the Fermi level on one atom in a supercell of 80 atoms, and the valence electrons relaxed (ΔSCF)", "program": "dft", "known_error": "We have set no line with a U against a measurement. Without one, r²SCAN's own energies in crystals with a gap were usually too high, by up to 1.3 eV for a 1s line and 3.8 for others."}, "notes": ["The spins were started in the crystal's ferromagnetic order.", "The energies are the calculation's own, with no measured line to set their scale. In the supercell, the DFT code's search for a lower state of the electrons was off. Satellites, vibrations and surfaces are left out.", "The remaining notes are on the crystal's structure and ground state.", "r²SCAN+U can choose the wrong magnetic order, or give one to a crystal that really has none.", "With a U, an order of the d orbitals can distort a crystal far more than it really does."], "caution": "Some of these results are doubtful; see the notes after them.", "values": {"binding_energy_from_the_fermi_level_eV": 348.08, "counted_from": "the Fermi level"}, "structure": {"cell": {"a": 10.417, "b": 7.455, "c": 7.36, "beta": 134.71}, "sites": [["Ca", "2a", 0, 0, 0], ["Mn", "2b", 0, 0.5, 0], ["Mn", "2c", 0, 0, 0.5], ["Mn", "2d", 0, 0.5, 0.5], ["V", "4e", 0.25, 0.25, 0], ["V", "4f", 0.25, 0.25, 0.5], ["O", "4i", 0.3083, 0, 0.129], ["O", "4i", 0.3106, 0, 0.4937], ["O", "8j", 0.0026, 0.1786, 0.3067], ["O", "8j", 0.1824, 0.3032, 0.1745]], "relaxed_in": "r²SCAN+U (U = 1.7 eV on Mn and 1 eV on V)", "starting_structure": "a calculated one from the Materials Project"}, "ground_state": {"method": "r²SCAN+U", "program": "dft", "energy_above_hull_meV_per_atom": 25, "magnetic_order": "ferromagnetic", "kind_of_order_is_decided_in_this_method": false}, "notes_on_the_results": {"notes": ["The crystal has few states at the Fermi level, so the lifted electron may raise that level in the supercell, and the energy with it. In r²SCAN such crystals' lines lay up to 0.8 eV above those with the electron taken out.", "A magnetic oxide or halide that has no gap here may be a false metal, whose orbitals can rearrange throughout the supercell once the hole lowers the symmetry, and so make the hole too cheap. A cell of 40 atoms gives the same cost within 0.1 eV, which shows no sign of such a rearrangement. It doesn't tell whether the real crystal has a gap.", "The remaining notes are on the crystal's structure and ground state.", "The crystal's relaxation began in space group Im-3 with 20 atoms in the primitive cell, and didn't keep that symmetry.", "The crystal comes out as a metal with its U, which suits insulators: a U favours moments, and an order of charges or orbitals that would open a gap can be missed."]}, "run_times": {"this_property": ["r²SCAN+U single point (20 atoms, 108 k-points, spin-polarised): 33 s on 16 vCPUs (Intel Xeon).", "r²SCAN+U ΔSCF core-level binding energy from a ground state and a core-hole run, 2 runs (spin-polarised): 2.3 min (40 atoms, 54 k-points) and 8.4 min (80 atoms, 3×3×3 k-mesh) on 16 vCPUs (Intel Xeon).", "r²SCAN single point (20 atoms, 108 k-points, spin-polarised): 26 s on 16 vCPUs (Intel Xeon).", "r²SCAN ΔSCF core-level binding energy from a ground state and a core-hole run (80 atoms, 3×3×3 k-mesh, spin-polarised): 4.4 min on 16 vCPUs (AMD EPYC).", "Together these used 4.3 vCPU-hours."]}}